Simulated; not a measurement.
{"formula": "Mg3Rh4Ge", "space_group": "I4/mmm", "property": "Bader charges", "method": {"name": "r²SCAN, with Bader's analysis of the density", "program": "our DFT code", "known_error": "In our tests on over 100 crystals, our DFT code's and VASP's mean charges of an element differed by 0.01 e in the median, and by about 0.3 e at most, in perchlorates, where our DFT code's match a calculation with all the electrons."}, "notes": ["A Bader charge is not an oxidation state: in a salt it's usually smaller, and in an alloy it also counts how the atoms share the space.", "Our own script averages the atoms' charges, and gives any maximum of the density on a bond between two like atoms of a non-metal or metalloid to those atoms.", "Electrons between the atoms, as in an electride, count as an atom's unless the density has a maximum there."], "values": {"mean_charges_e": {"Mg": 1.59, "Rh": -1.26, "Ge": 0.25}, "mean_basin_volumes_Å3": {"Mg": 5.0, "Rh": 21.4, "Ge": 13.6}}, "structure": {"cell": {"a": 4.307, "c": 12.282}, "sites": [["Mg", "2a", 0, 0, 0], ["Mg", "4e", 0, 0, 0.2483], ["Rh", "8g", 0, 0.5, 0.1192], ["Ge", "2b", 0, 0, 0.5]], "relaxed_in": "r²SCAN", "starting_structure": "a calculated one from the Alexandria database"}, "ground_state": {"method": "r²SCAN", "program": "our DFT code", "energy_above_hull_meV_per_atom": 0, "magnetic_order": "none"}, "run_times": {"this_property": ["Our DFT code, r²SCAN single point with Bader charges (8 atoms, 800 k-points): 17 s on 4 vCPUs (Intel Xeon)."]}}